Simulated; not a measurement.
{"formula": "Ca4P6O19", "space_group": "P-1", "property": "point defect", "of": {"defect": "F on O's site", "site": ["O", "2i", 0.1792, 0.9681, 0.4417]}, "method": {"name": "HSE06 supercell at one k-point, with the atoms held where r²SCAN left them after a search in PBEsol, and corrected for its size", "program": "VASP 6.6.1, with our DFT code for the band gap and the permittivities, and pydefect 0.10.1 for the correction"}, "notes": ["Charges from +1 to −1 were calculated, in a supercell of 116 atoms whose images lie 11.3 Å apart. There, at one mean-value k-point, away from Γ, VASP relaxed 13 defect structures with PBEsol, and then, with r²SCAN, the best at each charge that the defect held. A relaxation stops, often at its first step in the second functional, once it is predicted to gain under 4 meV more in the first or 8 meV in the second, and that gain is counted. One that runs out of steps may have up to 50 meV left. The size correction (after Kumagai and Oba) uses a static permittivity of 6.1 to 10.7 by axis. Of three sites it is on the one that is lowest at a charge of +1, by 0.21 and 1.85 eV in PBEsol. Its other charges were started only there, and on another site its levels may differ. Of the 19 sites that O has, only three were calculated.", "Only the nearest neighbours are listed, so longer bonds may be left out.", "The remaining notes are on the crystal's structure and ground state.", "The gap in r²SCAN is typically 20 to 30% too narrow, by our tests."], "caution": "Some of these results are doubtful; see the notes after them.", "values": {"host_band_gap_eV": 7.43, "stable_charges": [1, -1], "transition_levels": [{"charges": "+1/-1", "above_valence_band_eV": 4.58, "below_conduction_band_eV": 2.85}]}, "structure": {"cell": {"a": 6.872, "b": 9.173, "c": 12.82, "alpha": 109.59, "beta": 99.91, "gamma": 91.63}, "sites": [["Ca", "2i", 0.0264, 0.1837, 0.1478], ["Ca", "2i", 0.0986, 0.6484, 0.3338], ["Ca", "2i", 0.1878, 0.0094, 0.6348], ["Ca", "2i", 0.3537, 0.8716, 0.1223], ["P", "2i", 0.125, 0.1875, 0.88], ["P", "2i", 0.2049, 0.6307, 0.6212], ["P", "2i", 0.2728, 0.0526, 0.3754], ["P", "2i", 0.2857, 0.4621, 0.0923], ["P", "2i", 0.3733, 0.3314, 0.5833], ["P", "2i", 0.465, 0.759, 0.8496], ["O", "2i", 0.0023, 0.1172, 0.9436], ["O", "2i", 0.0061, 0.7753, 0.2126], ["O", "2i", 0.0496, 0.5941, 0.6795], ["O", "2i", 0.1113, 0.0958, 0.2973], ["O", "2i", 0.1286, 0.4324, 0.1523], ["O", "2i", 0.1601, 0.7245, 0.5462], ["O", "2i", 0.1792, 0.9681, 0.4417], ["O", "2i", 0.2197, 0.2677, 0.6307], ["O", "2i", 0.2404, 0.35, 0.9652], ["O", "2i", 0.2891, 0.0892, 0.8369], ["O", "2i", 0.2887, 0.477, 0.5504], ["O", "2i", 0.3066, 0.8138, 0.9163], ["O", "2i", 0.3355, 0.6204, 0.0943], ["O", "2i", 0.3502, 0.1336, 0.1202], ["O", "2i", 0.3892, 0.2156, 0.4635], ["O", "2i", 0.3902, 0.7255, 0.7181], ["O", "2i", 0.4241, 0.6185, 0.3492], ["O", "2i", 0.4378, 0.9725, 0.3201], ["O", "2i", 0.4901, 0.4047, 0.1422]], "relaxed_in": "r²SCAN", "starting_structure": "a calculated one from the Materials Project"}, "ground_state": {"method": "r²SCAN", "program": "our DFT code", "energy_above_hull_meV_per_atom": 1, "magnetic_order": "none"}, "notes_on_the_results": {"notes": ["VASP then ran HSE06 on three of the defect's structures and on the perfect cell, with the atoms held. Those are the states that were stable in r²SCAN or might become so, and the hybrid hasn't tested any other charge. The valence-band top is the perfect cell's highest level, moved by r²SCAN's step from its k-point to the true top, and the gap of 7.4 eV is HSE06's by our DFT code.", "As the Fermi level rises through the gap, the defect's charge goes from +1 to −1. (+1/−1) lies 4.58 eV above the valence-band top and 2.85 eV below the conduction-band bottom. It takes more than one electron at once (negative U), and there the charge 0 lies 0.71 eV higher.", "Counting from the valence-band top, the study from r²SCAN's energies, in the same gap, has (+1/−1) at 4.48 eV.", "At a charge of +1, it has 1 P at 1.61 Å, where O had 1 P at 1.53 Å, and lies 0.3 Å off the site. At a charge of −1, it has 3 Ca at 2.21 to 2.25 Å and 2 O at 2.61 Å, where O had 1 P at 1.53 Å, 1 Ca at 2.37 Å and 1 O at 2.56 Å (of which 1 P is now 3.26 Å away), and lies 0.6 Å off the site, and one P atom has moved 1.2 Å away from the defect's site.", "HSE06 often makes so wide a gap too narrow, by a few tenths of an eV or, in the widest, by over 2 eV, so levels may lie further from one edge or both than is given, and one just inside the true gap may be missed."], "on_the_method": {"known_error": "Twenty donors' levels were 0.13 eV from measured ones on average, but the eight deeper than 0.1 eV were 0.3 off and the worst 1.2."}}, "run_times": {"this_property": ["Our DFT code, r²SCAN single point (58 atoms, 18 k-points): 13 s on 16 vCPUs (AMD EPYC).", "Our DFT code, HSE06 single point with band energies (58 atoms, 12 k-points, bands at 1 k-point): 4.4 min on 32 vCPUs (AMD EPYC).", "Our DFT code, r²SCAN single point with band energies (58 atoms, 36 k-points, bands at 4 k-points): 26 s on 16 vCPUs (AMD EPYC).", "Our DFT code, r²SCAN DFPT Γ-point phonons, permittivity and Born charges with their ground state (58 atoms, 18 k-points, further k-points of its own for the field's response): 5.6 min on 16 vCPUs (AMD EPYC).", "pydefect, finite-size charge corrections, 14 runs: 2 to 3 s each on 4 vCPUs, summing to 34 s.", "Its runs, timed or not, include those on the perfect crystal, and the semilocal search for the defect's structures."]}}